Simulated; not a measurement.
{"formula": "C28H28Cl2Sn2", "space_group": "P-1", "property": "electric field gradients and quadrupole couplings", "method": {"name": "r²SCAN+rVV10", "program": "dft", "known_error": "In our tests on 74 crystals, 83 quadrupole couplings of various elements lay typically 10% from the measured ones, and within 25% four times in five, though small ones can be far off."}, "notes": ["The gradients are for atoms at rest. Vzz is the tensor's principal value of largest size. A coupling is the size of eQVzz/h, for the isotope's tabulated quadrupole moment Q (Stone, IAEA, INDC(NDS)-0833, 2021). A site's number counts its element's sites in the structure's order.", "Spin–orbit coupling is left out, which can move the gradients at and beside Sn. In our tests it moved some heavy elements' by next to nothing, and Bi's in Bi₂Se₃ by over half.", "Our tests had no ²H. Where water or a CH₃, NH₃ or NH₄ group turns, a measured coupling is an average, and can be far smaller.", "The remaining notes are on the crystal's structure and ground state.", "In a crystal of molecules, the gap in r²SCAN+rVV10 was typically 35 to 45% narrower than by G₀W₀ in our tests."], "caution": "Some of these results are doubtful; see the notes after them.", "structure": {"cell": {"a": 5.941, "b": 9.097, "c": 12.57, "alpha": 100.38, "beta": 100.02, "gamma": 101.66}, "sites": [["Sn", "2i", 0.1236, 0.3902, 0.1837], ["C", "2i", 0.0061, 0.2413, 0.3769], ["C", "2i", 0.0233, 0.9354, 0.9584], ["C", "2i", 0.0501, 0.1901, 0.4747], ["C", "2i", 0.1186, 0.223, 0.0385], ["C", "2i", 0.1411, 0.7317, 0.2586], ["C", "2i", 0.192, 0.3145, 0.3359], ["C", "2i", 0.2502, 0.6322, 0.1993], ["C", "2i", 0.2177, 0.8904, 0.2727], ["C", "2i", 0.2805, 0.211, 0.5325], ["C", "2i", 0.4225, 0.3362, 0.395], ["C", "2i", 0.4363, 0.6938, 0.1539], ["C", "2i", 0.4036, 0.9508, 0.2272], ["C", "2i", 0.4662, 0.2843, 0.4924], ["C", "2i", 0.5126, 0.8527, 0.1681], ["H", "2i", 0.0188, 0.0413, 0.1244], ["H", "2i", -0.006, 0.6858, 0.2934], ["H", "2i", 0.0471, 0.2616, 0.9652], ["H", "2i", 0.0964, 0.8678, 0.4953], ["H", "2i", 0.1744, 0.7761, 0.6671], ["H", "2i", 0.2115, 0.9383, 0.9763], ["H", "2i", 0.1322, 0.9671, 0.3186], ["H", "2i", 0.3023, 0.2225, 0.0391], ["H", "2i", 0.3161, 0.1709, 0.6085], ["H", "2i", 0.3421, 0.1004, 0.8669], ["H", "2i", 0.3541, 0.6966, 0.4621], ["H", "2i", 0.5242, 0.6192, 0.1077], ["H", "2i", 0.4616, 0.0744, 0.2371], ["H", "2i", 0.5703, 0.3952, 0.3664], ["Cl", "2i", 0.2936, 0.6256, 0.8347]], "relaxed_in": "r²SCAN+rVV10", "starting_structure": "a measured one from the Crystallography Open Database"}, "values": {"sites": {"Sn": {"Vzz_1e21_V_per_m2": 42.6, "asymmetry": 0.14}, "C1": {"Vzz_1e21_V_per_m2": 3.07, "asymmetry": 0.02}, "C2": {"Vzz_1e21_V_per_m2": 0.77, "asymmetry": 0.85}, "C3": {"Vzz_1e21_V_per_m2": 2.95, "asymmetry": 0.15}, "C4": {"Vzz_1e21_V_per_m2": 0.95, "asymmetry": 0.63}, "C5": {"Vzz_1e21_V_per_m2": 3.01, "asymmetry": 0.05}, "C6": {"Vzz_1e21_V_per_m2": 2.63, "asymmetry": 0.37}, "C7": {"Vzz_1e21_V_per_m2": 2.56, "asymmetry": 0.41}, "C8": {"Vzz_1e21_V_per_m2": 3.09, "asymmetry": 0.09}, "C9": {"Vzz_1e21_V_per_m2": 3.21, "asymmetry": 0.11}, "C10": {"Vzz_1e21_V_per_m2": 3.1, "asymmetry": 0.04}, "C11": {"Vzz_1e21_V_per_m2": 3.15, "asymmetry": 0.04}, "C12": {"Vzz_1e21_V_per_m2": 3.21, "asymmetry": 0.12}, "C13": {"Vzz_1e21_V_per_m2": 3.08, "asymmetry": 0.11}, "C14": {"Vzz_1e21_V_per_m2": 3.06, "asymmetry": 0.11}, "H1": {"Vzz_1e21_V_per_m2": 2.68, "asymmetry": 0.04, "isotope": "2H", "quadrupole_coupling_size_MHz": 0.185, "highest_NQR_line_MHz": 0.141}, "H2": {"Vzz_1e21_V_per_m2": 2.81, "asymmetry": 0.08, "isotope": "2H", "quadrupole_coupling_size_MHz": 0.194, "highest_NQR_line_MHz": 0.149}, "H3": {"Vzz_1e21_V_per_m2": 2.78, "asymmetry": 0.04, "isotope": "2H", "quadrupole_coupling_size_MHz": 0.192, "highest_NQR_line_MHz": 0.146}, "H4": {"Vzz_1e21_V_per_m2": 2.86, "asymmetry": 0.06, "isotope": "2H", "quadrupole_coupling_size_MHz": 0.198, "highest_NQR_line_MHz": 0.151}, "H5": {"Vzz_1e21_V_per_m2": 2.86, "asymmetry": 0.06, "isotope": "2H", "quadrupole_coupling_size_MHz": 0.198, "highest_NQR_line_MHz": 0.151}, "H6": {"Vzz_1e21_V_per_m2": 2.71, "asymmetry": 0.03, "isotope": "2H", "quadrupole_coupling_size_MHz": 0.187, "highest_NQR_line_MHz": 0.142}, "H7": {"Vzz_1e21_V_per_m2": 2.83, "asymmetry": 0.06, "isotope": "2H", "quadrupole_coupling_size_MHz": 0.196, "highest_NQR_line_MHz": 0.15}, "H8": {"Vzz_1e21_V_per_m2": 2.77, "asymmetry": 0.03, "isotope": "2H", "quadrupole_coupling_size_MHz": 0.191, "highest_NQR_line_MHz": 0.145}, "H9": {"Vzz_1e21_V_per_m2": 2.84, "asymmetry": 0.06, "isotope": "2H", "quadrupole_coupling_size_MHz": 0.197, "highest_NQR_line_MHz": 0.15}, "H10": {"Vzz_1e21_V_per_m2": 2.9, "asymmetry": 0.06, "isotope": "2H", "quadrupole_coupling_size_MHz": 0.2, "highest_NQR_line_MHz": 0.153}, "H11": {"Vzz_1e21_V_per_m2": 2.89, "asymmetry": 0.05, "isotope": "2H", "quadrupole_coupling_size_MHz": 0.2, "highest_NQR_line_MHz": 0.152}, "H12": {"Vzz_1e21_V_per_m2": 2.84, "asymmetry": 0.08, "isotope": "2H", "quadrupole_coupling_size_MHz": 0.196, "highest_NQR_line_MHz": 0.151}, "H13": {"Vzz_1e21_V_per_m2": 2.86, "asymmetry": 0.05, "isotope": "2H", "quadrupole_coupling_size_MHz": 0.198, "highest_NQR_line_MHz": 0.151}, "H14": {"Vzz_1e21_V_per_m2": 2.82, "asymmetry": 0.07, "isotope": "2H", "quadrupole_coupling_size_MHz": 0.195, "highest_NQR_line_MHz": 0.15}, "Cl": {"Vzz_1e21_V_per_m2": 15.8, "asymmetry": 0.02, "Vzz_axis": "towards a neighbouring Sn", "isotope": "35Cl", "quadrupole_coupling_size_MHz": 31.2, "highest_NQR_line_MHz": 15.6}}}, "ground_state": {"method": "r²SCAN+rVV10", "program": "dft", "energy_above_hull_meV_per_atom": 174, "magnetic_order": "none"}, "notes_on_the_results": {"notes": ["By Löwdin's projections, Cl's p orbital along the axis of Vzz holds 1.64 electrons, and the two across it 1.94 each on average. These counts move charge from anions to cations, so they compare only between sites with like neighbours, and to about 0.03 electron. In our tests such counts followed large changes of a gradient, but not always those of about 10%.", "Where the asymmetry is near 1, Vzz's sign and axis say little.", "The remaining notes are on the crystal's structure and ground state.", "Its volume ends 9% smaller and its cell's a ends 7% shorter than in the measured structure from which it began. The calculation leaves out thermal and zero-point expansion."]}, "run_times": {"this_property": ["r²SCAN+rVV10 single point with electric field gradients (60 atoms, 72 k-points): 27 s on 16 vCPUs (AMD EPYC).", "r²SCAN+rVV10 single point (60 atoms, 72 k-points): 40 s on 16 vCPUs (AMD EPYC).", "Together these used 18 vCPU-minutes."]}}